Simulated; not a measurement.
{"formula": "Ca2LaSbO6", "space_group": "P2_1/c", "property": "phonon spectrum", "method": {"name": "harmonic phonons by finite displacements in r²SCAN", "program": "Our DFT code for the forces and phonopy 4.13 for the interpolation, with our own scripts for the force constants and sums", "known_error": "In our tests of r²SCAN, 11 of 136 crystals with a measured structure had an imaginary mode, and in 7 crystals whose lowest mode was at 20i to 73i cm⁻¹, VASP's lay within 9 cm⁻¹ of it."}, "notes": ["The force constants are from frozen waves at 8 distinct wavevectors, on a superlattice that is at least 11 Å across.", "The LO–TO splitting is from Born charges and ε∞ found by perturbation theory in our DFT code with r²SCAN.", "The optical frequencies at Γ are without the shift of the longitudinal modes.", "The zone's boundary is listed only where a wave doubles the cell.", "The dispersion's lines are in the reciprocal axes of the conventional cell, and run from Γ up to the wave that doubles the primitive cell. A point with * is interpolated, which is least sure for the lowest branches, and can make a real mode imaginary. At ζ = 0 the longitudinal modes have their shift for that direction.", "A negative frequency is an imaginary one.", "Wavevectors q are in the reciprocal axes of the conventional cell.", "The values leave out spin–orbit coupling.", "The remaining notes are on the crystal's structure and ground state.", "A real form can lie above another if it is made at high pressure or temperature. DFT can also misrank two forms, as r²SCAN puts rutile above anatase, and hcp Co above bcc.", "The gap in r²SCAN is typically 20 to 30% too narrow, by our tests."], "caution": "Some of these results are doubtful; see the notes after them.", "structure": {"cell": {"a": 5.67, "b": 5.984, "c": 10.044, "beta": 124.73}, "sites": [["Ca", "4e", 0.2497, 0.0488, 0.737], ["La", "2a", 0, 0, 0], ["Sb", "2d", 0.5, 0, 0.5], ["O", "4e", 0.1551, 0.0756, 0.278], ["O", "4e", 0.2553, 0.6708, 0.046], ["O", "4e", 0.4191, 0.2249, 0.0838]], "relaxed_in": "r²SCAN", "starting_structure": "a calculated one from the Materials Project"}, "values": {"has_imaginary_modes": true, "most_imaginary_frequency_cm-1": -66, "most_imaginary_at": "q = (1/2, 0, 0)", "highest_frequency_cm-1": 704, "optical_frequencies_at_gamma_cm-1": [50, 72, 94, 94, 108, 111, 133, 136, 145, 150, 160, 171, 176, 192, 194, 195, 198, 203, 208, 215, 218, 248, 254, 256, 256, 262, 272, 281, 291, 300, 305, 313, 343, 346, 353, 371, 379, 389, 402, 404, 418, 422, 424, 450, 457, 494, 521, 524, 541, 542, 545, 549, 602, 602, 626, 693, 693], "highest_longitudinal_frequency_at_gamma_cm-1": 702, "frequencies_at_zone_boundary_cm-1": {"q = (1/2, 0, 0)": [-66, -28, 72, 79, 94, 109, 114, 119, 125, 125, 137, 144, 146, 146, 150, 157, 181, 189, 199, 203, 208, 224, 227, 236, 236, 245, 246, 256, 256, 276, 284, 290, 306, 308, 325, 348, 373, 376, 378, 382, 386, 389, 392, 396, 445, 447, 462, 480, 480, 501, 512, 513, 555, 561, 576, 577, 687, 689, 689, 690], "q = (0, 1/2, 1/2)": [36, 36, 82, 82, 96, 96, 108, 108, 109, 109, 148, 148, 157, 157, 173, 173, 180, 180, 207, 207, 217, 217, 224, 224, 238, 238, 255, 255, 262, 262, 275, 275, 321, 321, 339, 339, 371, 371, 381, 381, 391, 391, 406, 406, 438, 438, 461, 461, 494, 494, 513, 513, 551, 551, 590, 590, 687, 687, 691, 691], "q = (1/2, 1/2, 0)": [50, 50, 81, 81, 97, 97, 107, 107, 130, 130, 137, 137, 146, 146, 155, 155, 183, 183, 189, 189, 202, 202, 216, 216, 238, 238, 249, 249, 265, 265, 300, 300, 321, 321, 339, 339, 369, 369, 372, 372, 389, 389, 406, 406, 437, 437, 465, 465, 511, 511, 540, 540, 554, 554, 596, 596, 640, 640, 701, 701], "q = (0, 0, 1/2)": [53, 53, 62, 62, 83, 83, 105, 105, 117, 117, 146, 146, 160, 160, 166, 166, 183, 183, 202, 202, 215, 215, 238, 238, 242, 242, 251, 251, 276, 276, 283, 283, 300, 300, 334, 334, 354, 354, 383, 383, 406, 406, 419, 419, 437, 437, 453, 453, 504, 504, 529, 529, 545, 545, 601, 601, 649, 649, 693, 693], "q = (1/2, 1/2, 1/2)": [54, 54, 69, 69, 93, 93, 109, 109, 119, 119, 131, 131, 159, 159, 171, 171, 176, 176, 189, 189, 206, 206, 214, 214, 234, 234, 236, 236, 278, 278, 286, 286, 313, 313, 340, 340, 372, 372, 379, 379, 397, 397, 400, 400, 439, 439, 464, 464, 520, 520, 539, 539, 556, 556, 597, 597, 633, 633, 700, 700], "q = (0, 1/2, 0)": [55, 55, 76, 76, 95, 95, 117, 117, 127, 127, 135, 135, 138, 138, 171, 171, 191, 191, 192, 192, 205, 205, 228, 228, 248, 248, 253, 253, 264, 264, 274, 274, 322, 322, 336, 336, 363, 363, 384, 384, 397, 397, 410, 410, 434, 434, 453, 453, 512, 512, 525, 525, 546, 546, 582, 582, 681, 681, 697, 697], "q = (1/2, 0, 1/2)": [56, 56, 60, 60, 82, 82, 101, 101, 127, 127, 133, 133, 156, 156, 173, 173, 174, 174, 205, 205, 215, 215, 224, 224, 234, 234, 259, 259, 272, 272, 290, 290, 304, 304, 326, 326, 369, 369, 380, 380, 391, 391, 397, 397, 447, 447, 468, 468, 501, 501, 531, 531, 548, 548, 568, 568, 683, 683, 694, 694]}, "dispersion_cm-1": {"(ζ, 0, 0)": {"ζ = 0": [0, 0, 0, 72, 72, 94, 94, 108, 125, 133, 140, 145, 150, 171, 175, 181, 192, 194, 195, 203, 208, 215, 218, 224, 248, 254, 256, 256, 263, 272, 281, 291, 300, 305, 313, 343, 350, 367, 379, 389, 402, 404, 408, 422, 424, 450, 457, 467, 494, 521, 524, 542, 542, 545, 574, 602, 626, 687, 693, 693], "ζ = 1/4*": [-24, 52, 54, 66, 91, 91, 102, 115, 120, 128, 134, 143, 145, 156, 159, 175, 181, 183, 198, 204, 218, 221, 223, 228, 242, 242, 251, 263, 269, 271, 285, 297, 298, 306, 325, 336, 351, 369, 380, 386, 393, 396, 408, 409, 433, 450, 465, 470, 497, 502, 517, 529, 549, 554, 574, 580, 664, 686, 693, 694], "ζ = 1/2": [-66, -28, 72, 79, 94, 109, 114, 119, 125, 125, 137, 144, 146, 146, 150, 157, 181, 189, 199, 203, 208, 224, 227, 236, 236, 245, 246, 256, 256, 276, 284, 290, 306, 308, 325, 348, 373, 376, 378, 382, 386, 389, 392, 396, 445, 447, 462, 480, 480, 501, 512, 513, 555, 561, 576, 577, 687, 689, 689, 690]}, "(0, ζ, 0)": {"ζ = 0": [0, 0, 0, 50, 82, 94, 95, 110, 111, 133, 136, 145, 151, 160, 176, 177, 192, 194, 198, 199, 204, 208, 218, 232, 248, 254, 256, 256, 262, 272, 281, 300, 300, 305, 313, 346, 353, 371, 379, 389, 392, 404, 418, 422, 424, 442, 450, 466, 494, 521, 524, 541, 544, 549, 583, 602, 626, 693, 693, 702], "ζ = 1/4*": [40, 48, 68, 82, 84, 93, 100, 109, 116, 126, 137, 139, 144, 155, 169, 172, 179, 189, 198, 201, 203, 214, 225, 231, 237, 247, 254, 264, 264, 272, 280, 280, 311, 314, 330, 338, 357, 373, 375, 390, 392, 402, 410, 417, 427, 443, 453, 453, 508, 517, 518, 539, 544, 552, 579, 584, 655, 691, 694, 701], "ζ = 1/2": [55, 55, 76, 76, 95, 95, 117, 117, 127, 127, 135, 135, 138, 138, 171, 171, 191, 191, 192, 192, 205, 205, 228, 228, 248, 248, 253, 253, 264, 264, 274, 274, 322, 322, 336, 336, 363, 363, 384, 384, 397, 397, 410, 410, 434, 434, 453, 453, 512, 512, 525, 525, 546, 546, 582, 582, 681, 681, 697, 697]}, "(0, 0, ζ)": {"ζ = 0": [0, 0, 0, 72, 83, 94, 94, 108, 123, 133, 139, 145, 150, 171, 175, 189, 192, 194, 195, 203, 208, 215, 218, 226, 248, 254, 256, 256, 262, 272, 285, 291, 300, 306, 313, 343, 348, 366, 379, 389, 402, 404, 415, 422, 424, 450, 452, 457, 494, 521, 524, 542, 544, 545, 601, 602, 626, 660, 693, 693], "ζ = 1/4*": [32, 32, 62, 64, 74, 87, 100, 111, 111, 138, 138, 146, 154, 170, 172, 174, 180, 188, 197, 207, 212, 221, 222, 235, 244, 246, 251, 259, 267, 275, 281, 294, 294, 305, 319, 346, 347, 362, 381, 387, 402, 404, 419, 422, 426, 446, 451, 457, 497, 515, 525, 536, 545, 545, 601, 602, 635, 657, 693, 693], "ζ = 1/2": [53, 53, 62, 62, 83, 83, 105, 105, 117, 117, 146, 146, 160, 160, 166, 166, 183, 183, 202, 202, 215, 215, 238, 238, 242, 242, 251, 251, 276, 276, 283, 283, 300, 300, 334, 334, 354, 354, 383, 383, 406, 406, 419, 419, 437, 437, 453, 453, 504, 504, 529, 529, 545, 545, 601, 601, 649, 649, 693, 693]}}, "density_of_states": {"bin_width_cm-1": 40, "percent_of_modes": [1, 5, 8, 10, 9, 9, 9, 6, 5, 9, 5, 5, 4, 6, 3, 0, 2, 4], "percent_imaginary": 0.4}, "mean_frequency_cm-1": null, "zero_point_energy_meV_per_atom": null, "vibrational_entropy_J_per_K_mol_atoms": null, "isochoric_heat_capacity_J_per_K_mol_atoms": null}, "ground_state": {"method": "r²SCAN", "program": "our DFT code", "energy_above_hull_meV_per_atom": 64, "magnetic_order": "none"}, "notes_on_the_results": {"notes": ["There are imaginary modes at 1 of the 8 wavevectors that were calculated. The lowest calculated mode is 66i cm⁻¹ at q = (1/2, 0, 0). It has 46% of its kinetic energy on O, 40% on La and 14% on Ca. O moves furthest. So the crystal would distort at 0 K, unless zero-point motion prevents it. Heat can make such a structure stable, which harmonic phonons can't show.", "The sums over the modes don't count as values, since they need every mode to be real. With every imaginary mode, which is 0.4% of all, taken as a real one of the same size, the sums over the zone give a mean frequency of 313 cm⁻¹, a zero-point energy of 58.2 meV per atom, and at 298 K an entropy of 22.4 and a heat capacity of 20.1 J/(K·mol of atoms). The lowest gap in the spectrum runs from 602 to 626 cm⁻¹.", "The remaining notes are on the crystal's structure and ground state.", "The crystal lies 64 meV per atom above another structure of this formula, one from the Materials Project in space group Pc."]}, "run_times": {"this_property": ["Our DFT code, r²SCAN single point, 37 runs (20 atoms, 32 k-points): 21 to 26 s each on 4 vCPUs (AMD EPYC), summing to 15 min.", "Our DFT code, r²SCAN single point, 108 runs (40 atoms, 16 k-points): 13 to 44 s each on 16 vCPUs (AMD EPYC), summing to 32 min.", "Our DFT code, r²SCAN DFPT permittivity and Born charges with their ground state (20 atoms, 36 k-points, further k-points of its own for the field's response): 11 s on 16 vCPUs (AMD EPYC).", "phonopy, phonon spectrum and thermal properties from given force constants (20 atoms): 5 s on 4 vCPUs (AMD EPYC).", "phonopy, phonon density of states from given force constants (20 atoms): 3 s on 4 vCPUs (AMD EPYC).", "phonopy, phonon dispersion from given force constants (20 atoms): 2 s on 4 vCPUs (AMD EPYC).", "Together these used 9.6 vCPU-hours."]}}